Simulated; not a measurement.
{"formula": "BaMoO3", "space_group": "C222_1", "property": "altermagnetism and spin splitting", "method": {"name": "r²SCAN+U (U = 2.7 eV on Mo)", "program": "dft", "known_error": "Its classing of a given order agreed with a second analysis for all 137 antiferromagnets in our tests, so it is as sure as the calculated order and structure."}, "notes": ["The remaining notes are on the crystal's structure and ground state.", "The gap in r²SCAN+U may be too narrow, but a U on Mo or W can also open a gap in a crystal that is really a metal.", "r²SCAN+U can choose the wrong magnetic order, or give one to a crystal that really has none.", "With a U, an order of the d orbitals can distort a crystal far more than it really does."], "caution": "The crystal's structure or ground state is in some doubt; see the notes after the results.", "structure": {"cell": {"a": 5.899, "b": 10.099, "c": 9.685}, "sites": [["Ba", "4a", 0.0025, 0, 0], ["Ba", "4b", 0, 0.6729, 0.25], ["Mo", "8c", 0.0001, 0.3361, 0.3862], ["O", "4a", 0.5036, 0, 0], ["O", "4b", 0, 0.182, 0.25], ["O", "8c", 0.2337, 0.4132, 0.2568], ["O", "8c", 0.247, 0.2509, 0.0056]], "relaxed_in": "r²SCAN+U (U = 2.7 eV on Mo)", "starting_structure": "a calculated one from the Open Quantum Materials Database"}, "values": {"is_altermagnet": false, "largest_spin_moment_within_a_sphere_μB": 0.97, "best_other_order_less_best_altermagnet_meV_per_magnetic_atom": -3.9}, "ground_state": {"method": "r²SCAN+U", "program": "dft", "energy_above_hull_meV_per_atom": 73, "magnetic_order": "antiferromagnetic"}, "notes_on_the_results": {"notes": ["In the calculated order, spins are opposed in all of the Mo–Mo pairs at 2.64 Å. The real crystal's pattern can be another.", "It isn't an altermagnet, since a translation takes one spin's atoms to the other's, which makes the two spins' bands the same at every k-point. Of the orders that were searched, the best altermagnet lies 3.9 meV per Mo higher. That compares the best order of each sort on the structure and k-points of the search's rougher runs, and so leaves out what each gains by relaxing.", "The remaining notes are on the crystal's structure and ground state.", "The crystal's relaxation began in space group P6_3/mmc with 20 atoms in the primitive cell, and didn't keep that symmetry.", "The crystal lies 73 meV per atom above another structure of this formula, one built by analogy with a form of SrMoO₃, in space group P4/mmm.", "Another structure of this formula, one from the Materials Project in space group P4/mmm, lies 54 meV per atom below the crystal.", "A U works against bonds between atoms of Mo or W, and favours moments in their place: in our tests with r²SCAN, it removed the pairs of MoO₂'s measured structure, and took the real La₂Mo₂O₇ from 9 to 67 meV per atom above the hull. This crystal has such bonds, so its energy above the hull is probably too high. Here such atoms have moments and lie near enough to bond, so those moments, the structure and any gap may be false."]}}